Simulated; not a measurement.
{"formula": "Ni2TiSn", "space_group": "Fm-3m", "property": "relaxed structure and ground state", "method": {"name": "vdW-DF-cx", "program": "VASP 6.6.1", "in_general": "The crystal is relaxed with density functional theory in VASP, a plane-wave PAW code, using vdW-DF-cx, a nonlocal van der Waals functional, with spin. DFT starts from a learned potential's guess (PET-MAD or PET-OMat) where that lies near the starting structure, and from the starting structure too where the guess goes far. A few collinear magnetic orders are tried wherever a moment survives, and the relaxation keeps the starting symmetry unless such an order lowers it. All this is at 0 K, for perfectly ordered crystals, without zero-point energy, spin–orbit coupling or a Hubbard U. VASP gives the energies, forces and stresses, and our own optimiser moves the atoms and the cell, with the stress corrected for the finite cutoff."}, "values": {"volume_Å3_per_atom": 13.84, "density_g_per_cm3": 8.52, "formation_energy_eV_per_atom": -0.476, "band_gap_eV": 0.0, "magnetic_order": "none"}, "structure": {"cell": {"a": 6.05}, "sites": [["Ni", "8c", 0.25, 0.25, 0.25], ["Ti", "4a", 0, 0, 0], ["Sn", "4b", 0.5, 0.5, 0.5]], "relaxed_in": "vdW-DF-cx", "starting_structure": "a measured one from the Crystallography Open Database", "before_relaxation": {"space_group": "Fm-3m", "cell": {"a": 6.089}, "sites": [["Ni", "8c", 0.25, 0.25, 0.25], ["Ti", "4a", 0, 0, 0], ["Sn", "4b", 0.5, 0.5, 0.5]]}}, "measured": ["Measured at an unlisted temperature: a = 6.089 Å (Jeitschko, Metallurgical Transactions 1, 3159, 1970; COD 1538588). The relaxed volume is 1.9% smaller."], "notes_on_the_results": {"notes": ["Relaxed Ni₂TiSn: space group Fm-3m, 4 atoms in the primitive cell, 13.84 Å³ per atom, 8.52 g/cm³", "Neighbours: Ni has 4 Ti at 2.62 Å, 4 Sn at 2.62 Å and 6 Ni at 3.03 Å. Ti has 8 Ni at 2.62 Å and 6 Sn at 3.03 Å. Sn has 8 Ni at 2.62 Å and 6 Ti at 3.03 Å.", "Formation energy: −0.476 eV per atom, from ferromagnetic fcc Ni (space group Fm-3m), ω-Ti (space group P6/mmm; vdW-DF-cx puts this form 14 meV per atom lower than hcp Ti) and white Sn (space group I4_1/amd; vdW-DF-cx puts this form 56 meV per atom lower than grey Sn).", "Magnetism: no moments. No lower state came from starting with parallel or opposed spins.", "Band gap (vdW-DF-cx): none, so it is a metal. The density of states at the Fermi level, averaged over about 0.1 eV, is 0.62 per eV per atom."]}, "run_times": {"this_calculation": ["VASP, vdW-DF-cx single point, 8 runs (light settings): from 21 s (4 atoms, 432 k-points) to 2.0 min (8 atoms, 256 k-points, spin-polarised) on 16 vCPUs, summing to 6.5 min.", "The learned potential PET-OMat, finite-difference Hessian to precondition DFT's relaxation, 2 runs (4 atoms): 7 s each on 4 vCPUs (Intel Xeon).", "VASP, vdW-DF-cx relaxation, 2 runs (4 atoms, 3 steps): 85 s (7×7×7 k-mesh) and 2.3 min (2,000 k-points) on 16 vCPUs.", "VASP, vdW-DF-cx single point with band energies (4 atoms, 9×9×9 k-mesh, bands at 72 k-points): 50 s on 16 vCPUs (AMD EPYC).", "Together these used 2.9 vCPU-hours."]}}